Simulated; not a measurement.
{"formula": "TlVO2(SO4)·3H2O", "space_group": "P2_1", "property": "electronic permittivity and Born charges", "method": {"name": "HSE06 perturbation theory, with the ions held, on the structure from r²SCAN", "program": "dft", "known_error": "In our tests of HSE06 on 19 crystals without moments, the electronic permittivity was typically 2% from the measured one, and at worst 35% too low, but no tested crystal was molecular or hydrogen-bonded."}, "notes": ["The indices and the reflectance, at normal incidence, hold well below the gap and above the vibrations, and the polarisability is by Clausius and Mossotti's relation. A single permittivity is a mean over directions, and the single index and the reflectance follow from the mean electronic permittivity. The principal indices are listed lowest first, and the birefringence is their spread.", "Tensors have x along a and y in the plane of a and b, and a Born tensor is that of the atom at its site's listed position, with a row for each direction of the field. An element's sites are numbered in the structure's order.", "The structure's stability wasn't tested in HSE06.", "The values leave out spin–orbit coupling.", "The remaining notes are on the crystal's structure and ground state.", "In our tests on thirteen oxides of pentavalent V, the gap in r²SCAN was from 13% narrower than the measured one to 30% wider, and more often wider."], "values": {"electronic_permittivity": 2.87, "refractive_index": 1.69, "principal_refractive_indices": [1.671, 1.693, 1.714], "birefringence": 0.043, "reflectance_below_the_gap": 0.066, "electronic_polarisability_Å3_per_formula_unit": 17.8, "electronic_permittivity_tensor": [[2.93, 0, -0.02], [0, 2.79, 0], [-0.02, 0, 2.87]], "born_charges_e": [{"site": "Tl", "mean": 1.74, "tensor": [[1.56, -0.06, -0.21], [-0.1, 1.8, 0.19], [-0.23, 0.21, 1.85]]}, {"site": "V", "mean": 3.97, "tensor": [[4.78, 0.01, 0.04], [-0.1, 3.3, -0.69], [-0.03, -0.41, 3.83]]}, {"site": "H1", "mean": 0.68, "tensor": [[0.72, 0.25, -0.26], [0.57, 0.67, -0.38], [-0.44, -0.34, 0.64]]}, {"site": "H2", "mean": 0.74, "tensor": [[1.06, 0.48, -0.15], [0.75, 0.72, -0.17], [-0.19, -0.16, 0.43]]}, {"site": "H3", "mean": 0.6, "tensor": [[0.51, 0.18, 0.03], [0.23, 0.99, 0.09], [0.05, 0.12, 0.3]]}, {"site": "H4", "mean": 0.6, "tensor": [[0.53, -0.08, 0.18], [-0.09, 0.32, -0.15], [0.22, -0.12, 0.95]]}, {"site": "H5", "mean": 0.51, "tensor": [[0.34, 0, -0.14], [0.01, 0.44, -0.08], [-0.09, -0.08, 0.75]]}, {"site": "H6", "mean": 0.59, "tensor": [[0.64, -0.01, 0.36], [-0.16, 0.36, -0.14], [0.52, -0.04, 0.76]]}, {"site": "S", "mean": 4.01, "tensor": [[4.89, -0.01, -0.06], [-0.12, 3.53, 0.24], [0.01, 0.05, 3.62]]}, {"site": "O1", "mean": -1.24, "tensor": [[-0.73, 0.07, -0.11], [0.12, -0.8, 0.05], [-0.05, -0.26, -2.2]]}, {"site": "O2", "mean": -1.38, "tensor": [[-1.3, -0.08, 0.13], [-0.06, -1.71, 0.05], [0.25, 0.08, -1.14]]}, {"site": "O3", "mean": -1.63, "tensor": [[-1.22, 0, -0.09], [-0.1, -2.05, 1.03], [-0.05, 1.08, -1.63]]}, {"site": "O4", "mean": -1.9, "tensor": [[-3.45, 0.02, -0.76], [-0.02, -0.88, 0.2], [-0.52, 0.24, -1.36]]}, {"site": "O5", "mean": -1.23, "tensor": [[-1.24, 0.06, 0.07], [0.01, -1.03, -0.19], [0.01, -0.27, -1.41]]}, {"site": "O6", "mean": -1.11, "tensor": [[-1.08, -0.14, -0.05], [-0.3, -1.15, 0.07], [-0.18, 0.13, -1.11]]}, {"site": "O7", "mean": -1.88, "tensor": [[-3.55, 0.07, 0.81], [-0.06, -0.89, -0.11], [0.58, -0.22, -1.2]]}, {"site": "O8", "mean": -1.52, "tensor": [[-1.23, 0.11, 0.03], [0.02, -2.29, 0.15], [0, 0.27, -1.06]]}, {"site": "O9", "mean": -1.53, "tensor": [[-1.24, 0.15, 0.18], [0.09, -1.33, -0.69], [0.11, -0.62, -2.03]]}]}, "structure": {"cell": {"a": 6.212, "b": 9.797, "c": 6.703, "beta": 107.99}, "sites": [["Tl", "2a", 0.1794, -0.0034, 0.1784], ["V", "2a", 0.123, 0.3418, 0.3765], ["H", "2a", 0.0266, 0.1083, 0.6489], ["H", "2a", 0.1906, 0.613, 0.2675], ["H", "2a", 0.2794, 0.5499, 0.6921], ["H", "2a", 0.3252, 0.4161, 0.8177], ["H", "2a", 0.3897, 0.6881, 0.076], ["H", "2a", 0.4694, 0.1968, 0.6903], ["S", "2a", 0.4141, 0.847, 0.7346], ["O", "2a", 0.0449, 0.2895, 0.137], ["O", "2a", 0.0681, 0.5538, 0.2881], ["O", "2a", 0.1821, 0.2006, 0.5164], ["O", "2a", 0.1787, 0.8725, 0.5882], ["O", "2a", 0.2258, 0.4559, 0.6887], ["O", "2a", 0.3777, 0.7097, 0.2134], ["O", "2a", 0.4402, 0.3886, 0.3977], ["O", "2a", 0.4419, 0.7019, 0.7885], ["O", "2a", 0.4609, 0.9341, 0.9186]], "relaxed_in": "r²SCAN", "starting_structure": "a calculated one from the Materials Project"}, "ground_state": {"method": "r²SCAN", "program": "dft", "energy_above_hull_meV_per_atom": 1, "magnetic_order": "none"}, "run_times": {"this_property": ["HSE06 single point (36 atoms, 8 k-points): 29 s on 16 vCPUs (Intel Xeon).", "HSE06 DFPT permittivity and Born charges with their ground state (36 atoms, 8 k-points, further k-points of its own for the field's response): 4.5 min on 16 vCPUs (Intel Xeon).", "Together these used 79 vCPU-minutes."]}}